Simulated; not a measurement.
{"formula": "CaNi2H6", "space_group": "P6/mmm", "property": "optical response and colour of a metal", "method": {"name": "r²SCAN", "program": "dft", "known_error": "In our tests on 21 metals, its reflectance near 633 nm missed the measured one by 4 percentage points in the median, but by 19 to 28 in copper, TiN and AuAl₂, and in an earlier test by 38 in VN."}, "notes": ["The spectrum is that of independent particles, without local fields or spin–orbit coupling. The free electrons' damping isn't calculated, but taken as 0.1 eV. The transitions between bands are smeared by 0.1 eV, and their lifetimes, which would smooth peaks and dips, are left out.", "A reflectance is a flat surface's at normal incidence, and the colour is that of its mirror reflection in daylight. They and ε are means over polarisations. The film is free-standing and has that mean ε, and the sunlight is AM1.5G. The sphere is far smaller than the wavelength, and a value for a range is a mean over photon energy. The dip is the lowest clear local minimum from 390 to 750 nm, and its place is only rough.", "The lowest plasmon is taken as the first energy at which ε₁ rises through zero with an ε₂ under 2, or under 5 if that zero is sharp. The strongest peak of energy loss can lie far higher."], "structure": {"cell": {"a": 4.413, "c": 4.227}, "sites": [["Ca", "1a", 0, 0, 0], ["Ni", "2d", "1/3", "2/3", 0.5], ["H", "6i", 0.5, 0, 0.2669]], "relaxed_in": "r²SCAN", "starting_structure": "a guess, made by putting other elements into another crystal's structure, and relaxing or resizing it with learned potentials"}, "values": {"unscreened_plasma_energy_of_free_electrons_eV": 3.49, "polarisation_of_plasmon_and_onset": "along c", "lowest_plasmon_eV": 1.56, "interband_onset_eV": 0.47, "width_of_clear_window_above_plasmon_eV": 0.29, "reflectance_percent": {"450 nm": 13, "550 nm": 22, "633 nm": 30, "650 nm": 30}, "permittivity_at_633_nm": {"ε1": -0.1, "ε2": 4.6}, "dip_in_reflectance": {"wavelength_nm": 470, "reflectance_percent": 12}, "interband_ε2": {"0.5 eV": 5.4, "0.75 eV": 9.0, "1 eV": 9.7, "1.25 eV": 7.5, "1.5 eV": 6.1, "2 eV": 4.2, "3 eV": 3.1, "5 eV": 4.0}, "plasmonic_quality_−ε1/ε2_at_633_nm": 0.02, "colour_CIELAB": {"L*": 54, "a*": 9, "b*": 18, "C*": 20}, "sunlight_absorbed_by_an_opaque_piece_percent": 62, "daylight_through_a_10_nm_film_percent": 73, "width_of_hyperbolic_range_eV": 0.0, "absorption_of_a_small_sphere_in_water_um2_per_um3": {"400 to 700 nm": 18, "700 to 1350 nm": 18}, "mean_interband_ε2_from_800_to_2500_nm": 8.0}, "ground_state": {"method": "r²SCAN", "program": "dft", "energy_above_hull_meV_per_atom": 0, "magnetic_order": "none"}, "notes_on_the_results": {"notes": ["The plasmon is given for light polarised along c, since no other principal axis has a lower one. With the transitions between bands, the lowest plasmon lies at 1.56 eV, where that polarisation's ε₁ rises through zero and ε₂, with the free electrons' part, is 0.95. By axis, the lowest plasmons are: none under 8 eV (a zero at 2.31 eV is too damped) across c and 1.56 eV along c.", "Up to 8 eV, the mean ε₂ of the transitions between bands has local peaks of 10 at 0.9 eV, 5.5 at 3.3 eV and 5.7 at 5.5 eV. For light polarised along c, the ε₂ of the transitions between bands first reaches 1 at 0.47 eV. It stays under 1 from the plasmon up to 1.84 eV, which is a clear window of 0.29 eV.", "At 633 nm, by axis, ε is −1.5 + 6.1i across c and 2.6 + 1.5i along c. Depending on the polarisation, it reflects 40% across c and 9% along c, a contrast of 31 points.", "Between 0.5 and 5 eV, a small sphere of it in water absorbs with its most prominent peak at 1.30 eV, where its cross-section for each volume is 33 μm² per μm³ and ε is −3.0 + 1.8i for the polarisation that absorbs most. The sphere's plasmon needs ε₁ near −3.5 and a small ε₂.", "From 1.56 eV to 2.30 eV, ε₁ is negative for one polarisation and positive for another, and that is the widest of several such stretches. But to count as hyperbolic it has to be larger in size than ε₂ in both, and no such range is 0.05 eV wide. Within that stretch it comes nearest at 2.04 eV, where ε is −1.3 + 5.2i across c and 2.7 + 1.6i along c."]}, "run_times": {"this_property": ["r²SCAN single point with independent-particle optics (9 atoms, 10×10×10 k-mesh, 69 bands, k·p interpolation between the k-points): 97 s on 4 vCPUs (Intel Xeon)."]}}